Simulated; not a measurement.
{"formula": "ZnPd2PtO6", "space_group": "Cmmm", "property": "Seebeck coefficient against doping and temperature", "of": {"carriers": "electrons"}, "method": {"name": "Boltzmann equation at a constant relaxation time, on HSE06's bands with spin–orbit coupling, as our own script fitted them to its levels and r²SCAN's", "program": "The DFT code and BoltzTraP2 26.3.1", "known_error": "In our tests on five undoped semimetals at 300 K, it had the wrong sign in two, and missed the measured coefficients by 8 to 79 μV/K, while it gave another, Fe₂VAl, a false gap of about 1 eV. In later tests with the DFT code on ScAs and WSi₂, whose bands overlap by over 1 eV, it had the right signs, and missed their small coefficients by up to 7 μV/K. In our tests on 16 doped crystals with gaps under 1 eV in r²SCAN, it missed 66 measured coefficients by 20 μV/K in the median, and nine in ten by under 70."}, "notes": ["BoltzTraP2 interpolated the bands from 504 k-points that symmetry leaves distinct, and misses further points near the edges by about 1 meV.", "Each mass is that of one parabolic band with as many electrons and the same conductivity or Seebeck coefficient. Those are of the electrons alone, and count the undoped crystal's own among them.", "The values without an axis are for grains of all orientations side by side.", "While one sign of carrier conducts, the coefficient depends on how the relaxation time changes with energy, and not on its length. The second set of values has scattering in proportion to the density of states, which in doped crystals missed measurements by more, nearly always falling short, and sometimes had the wrong sign.", "Doping only moves the Fermi level in the static crystal's bands, which is crude at 10²¹ per cm³. Phonon drag and polarons are left out, and whether the crystal can be so doped or so heated isn't calculated."], "caution": "Some of these results are doubtful; see the notes after them.", "structure": {"cell": {"a": 7.127, "b": 9.913, "c": 3.132}, "sites": [["Zn", "2a", 0, 0, 0], ["Pd", "4f", 0.25, 0.25, 0.5], ["Pt", "2b", 0.5, 0, 0], ["O", "4j", 0, 0.1492, 0.5], ["O", "8p", 0.2079, 0.3733, 0]], "relaxed_in": "r²SCAN", "starting_structure": "a calculated one from the Open Quantum Materials Database"}, "values": {"net_doping_per_cm3": [1e+18, 1e+19, 1e+20, 1e+21], "seebeck_coefficient_microvolt_per_K": {"300 K": [-32, -173, -81, -47], "600 K": [47, -18, -140, -91], "900 K": [63, 46, -91, -132]}, "seebeck_coefficient_with_scattering_by_density_of_states_microvolt_per_K": {"300 K": [-165, -121, -39, 98], "600 K": [-98, -107, -69, 57], "900 K": [-50, -54, -71, 17]}, "seebeck_coefficient_by_axis_microvolt_per_K": {"a": {"300 K": [-227, -186, -86, -53], "600 K": [-223, -226, -165, -95], "900 K": [-248, -247, -225, -135]}, "b": {"300 K": [-271, -218, -97, -14], "600 K": [-261, -252, -155, -47], "900 K": [-243, -239, -198, -86]}, "c": {"300 K": [116, -131, -42, -103], "600 K": [240, 191, -78, -164], "900 K": [238, 230, 95, -193]}}, "conductivity_over_relaxation_time_1e18_per_ohm_m_s": {"300 K": [0.23, 0.68, 5.2, 25], "600 K": [1.7, 1.8, 4.9, 23], "900 K": [4.7, 4.6, 5.3, 20]}, "conductivity_over_relaxation_time_by_axis_1e18_per_ohm_m_s": {"a": {"300 K": [0.12, 0.49, 4.2, 28], "600 K": [0.8, 0.98, 4.1, 24], "900 K": [2.0, 2.1, 3.9, 20]}, "b": {"300 K": [0.15, 0.66, 7.9, 31], "600 K": [1.2, 1.6, 7.1, 29], "900 K": [3.1, 3.3, 6.0, 24]}, "c": {"300 K": [0.41, 0.88, 3.6, 15], "600 K": [3.1, 2.7, 3.5, 16], "900 K": [8.9, 8.4, 6.2, 17]}}, "undoped_seebeck_coefficient_microvolt_per_K": {"300 K": 57, "600 K": 55, "900 K": 65}, "undoped_seebeck_coefficient_with_scattering_by_density_of_states_microvolt_per_K": {"300 K": -141, "600 K": -97, "900 K": -49}, "undoped_seebeck_coefficient_by_axis_microvolt_per_K": {"a": {"300 K": -200, "600 K": -223, "900 K": -248}, "b": {"300 K": -248, "600 K": -262, "900 K": -243}, "c": {"300 K": 202, "600 K": 245, "900 K": 239}}, "undoped_conductivity_over_relaxation_time_1e18_per_ohm_m_s": {"300 K": 0.22, "600 K": 1.7, "900 K": 4.7}, "undoped_conductivity_over_relaxation_time_by_axis_1e18_per_ohm_m_s": {"a": {"300 K": 0.1, "600 K": 0.78, "900 K": 2.0}, "b": {"300 K": 0.12, "600 K": 1.2, "900 K": 3.0}, "c": {"300 K": 0.44, "600 K": 3.1, "900 K": 8.9}}, "undoped_carriers_of_each_sign_per_cm3": {"300 K": 1.6e+18, "600 K": 1.6e+19, "900 K": 5.8e+19}, "fermi_level_above_the_conduction_band_bottom_eV": {"300 K": [-0.02, 0.02, 0.16, 0.38], "600 K": [0.0, 0.01, 0.13, 0.34], "900 K": [0.01, 0.01, 0.08, 0.29]}, "conductivity_mass_in_electron_masses": {"300 K": [0.41, 0.43, 0.54, 1.1], "600 K": [0.52, 0.52, 0.59, 1.2], "900 K": [0.75, 0.76, 0.81, 1.4]}, "seebeck_mass_in_electron_masses": {"300 K": [0.39, 0.4, 0.61, 1.6], "600 K": [0.54, 0.54, 0.66, 1.6], "900 K": [0.84, 0.84, 0.93, 1.7]}, "highest_power_factor_over_relaxation_time_1e10_W_per_m_K2_s": {"300 K": 5.5, "600 K": 19, "900 K": 36}, "doping_at_that_power_factor_per_cm3": {"300 K": 1e+21, "600 K": 1e+21, "900 K": 1e+21}, "seebeck_coefficient_at_that_power_factor_microvolt_per_K": {"300 K": -47, "600 K": -91, "900 K": -132}, "with_a_coefficient_of_at_least_100_microvolt_per_K": {"highest_power_factor_over_relaxation_time_1e10_W_per_m_K2_s": {"300 K": 2.8, "600 K": 13}, "doping_at_that_power_factor_per_cm3": {"300 K": 5e+19, "600 K": 4e+20}, "seebeck_coefficient_at_that_power_factor_microvolt_per_K": {"300 K": -100, "600 K": -100}}, "gap_of_these_bands_eV": 0.11}, "ground_state": {"method": "r²SCAN", "program": "dft", "energy_above_hull_meV_per_atom": 37, "magnetic_order": "none"}, "notes_on_the_results": {"notes": ["The bands are r²SCAN's, corrected by a fit to HSE06's own levels at 70 k-points. Near the edges the fit misses a point that is left out of it by about 23 meV, on average.", "The bands have a gap of 0.11 eV, against an overlap of 0.02 eV in r²SCAN with spin–orbit coupling. A narrow gap or an overlap can change much with the method, and these results with it.", "Within 0.3 eV of their bottom, the conduction bands have minima at the zone-boundary point k = (0, 0, 0.5) (one valley). Here k is in the reciprocal axes of the conventional cell. Near the conduction band's bottom the fit misses one of HSE06's own levels by 52 meV, so a valley there may be only the fit's, and the electrons' masses and coefficients may be well off. Valleys with a barrier of under 15 meV between them count as one.", "If the real crystal has a gap, even HSE06 may leave it too narrow or closed, since the structure was relaxed without one, which can move the bonds that set it.", "The undoped crystal's own electrons and holes change the coefficient by 10 μV/K or more up to 10¹⁹ per cm³ at 300 K, up to 10²⁰ at 600 K and up to 10²⁰ at 900 K, and the second set's often at heavier doping and lower temperature too. Those values, of which some even have their sign reversed, hang on the gap, and on giving electrons and holes the same relaxation time.", "The undoped values hang on the gap, and the coefficient above all on the assumption that electrons and holes have the same relaxation time. At 300, 600 and 900 K the two sets disagree even in its sign, so the bands alone don't settle it.", "The highest power factor is sought among the dopings of 10¹⁷ to 10²¹ per cm³ that give the coefficient the carriers' own sign, and leave the Fermi level within 0.5 eV of the gap. At 300, 600 and 900 K it is still rising at one of those limits. At 300 and 600 K its coefficient is under 100 μV/K in size, so the carriers' own conduction of heat would leave a poor thermoelectric.", "The remaining notes are on the crystal's structure and ground state.", "The ground state's bands, in r²SCAN, touch or overlap only slightly, and that functional can close a real gap."]}, "run_times": {"this_property": ["r²SCAN+SOC single point with band energies, 10 runs (10 atoms, 432 k-points): from 10 s (bands at 27 k-points) to 45 s (bands at 127 k-points) on 16 vCPUs (Intel Xeon), summing to 4.5 min.", "Gaussian-process model of a hybrid's correction to the bands, 5 runs: 2 to 3 s each on 4 vCPUs (Intel Xeon), summing to 12 s.", "HSE06+SOC single point with band energies, 4 runs (10 atoms, 54 k-points, light settings): from 40 s (bands at 12 k-points) to 73 s (bands at 18 k-points) on 16 vCPUs (Intel Xeon), summing to 4.0 min.", "BoltzTraP2, band interpolation and Boltzmann transport (10 atoms, 4 bands, 504 irreducible k-points): 24 s on 4 vCPUs (Intel Xeon).", "BoltzTraP2, band interpolation and search for valleys (10 atoms, 4 bands, 504 irreducible k-points): 25 s on 4 vCPUs (Intel Xeon).", "Together these used 2.4 vCPU-hours."]}}